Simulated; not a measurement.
{"formula": "Pb2V2O7", "space_group": "P2_1/c", "property": "elastic stiffness", "method": {"name": "r²SCAN, from the stresses under strains of about 1% with the atoms relaxed, at 0 K", "program": "dft", "known_error": "In our tests of r²SCAN on semiconductors and insulators without moments, the bulk modulus was typically 6% from the measured one (167 crystals), and the shear modulus 4%, mostly too high (57)."}, "notes": ["The constants are the independent ones, in Voigt's notation, with x along a and y in the plane of a and b.", "The first three moduli are a polycrystal's, as Hill's means of Reuss's and Voigt's bounds, and they give the sound speeds and the Debye temperature. The hydrostatic bulk modulus is a single crystal's, in the limit of zero pressure. The minimum conductivity is Cahill's estimate of what vibrations alone would carry in the same solid fully disordered, at high temperature, and isn't the crystal's.", "An elastically stable crystal can still have unstable vibrations.", "The values leave out spin–orbit coupling.", "The remaining notes are on the crystal's structure and ground state.", "In our tests on thirteen oxides of pentavalent V, the gap in r²SCAN was from 13% narrower than the measured one to 30% wider, and more often wider."], "values": {"bulk_modulus_GPa": 47.5, "shear_modulus_GPa": 20.2, "young_modulus_GPa": 53.1, "poisson_ratio": 0.31, "elastically_stable": true, "elastic_constants_GPa": {"C11": 89.0, "C12": 14.2, "C13": 29.4, "C22": 83.6, "C23": 33.9, "C33": 114, "C44": 16.2, "C55": 16.9, "C66": 13.1, "C15": -3.5, "C25": 5.4, "C35": 14.3, "C46": 5.0}, "density_g_per_cm3": 6.32, "hydrostatic_bulk_modulus_GPa": 46.0, "bulk_modulus_bounds_GPa": [46.0, 49.0], "shear_modulus_bounds_GPa": [17.2, 23.2], "universal_anisotropy_index": 1.8, "bulk_over_shear_modulus": 2.35, "young_moduli_along_x_y_z_GPa": [77.5, 72.9, 82.5], "linear_compressibilities_along_x_y_z_per_TPa": [8.05, 9.03, 4.68], "longitudinal_sound_speed_km_per_s": 3.43, "transverse_sound_speed_km_per_s": 1.79, "mean_sound_speed_km_per_s": 2.0, "debye_temperature_K": 241, "minimum_lattice_thermal_conductivity_W_per_m_K": 0.64}, "measured": ["Measured: density 6.49 g/cm³ (chervetite).", "Measured: density 6.38 g/cm³ (chervetite, calculated from X-ray cell)."], "structure": {"cell": {"a": 7.126, "b": 7.177, "c": 13.462, "beta": 106.56}, "sites": [["Pb", "4e", 0.0541, 0.0944, 0.3686], ["Pb", "4e", 0.3314, 0.1817, 0.1572], ["V", "4e", 0.2034, 0.5601, 0.3908], ["V", "4e", 0.3837, 0.6793, 0.0844], ["O", "4e", 0.0019, 0.1921, 0.1604], ["O", "4e", 0.1544, 0.1211, 0.9603], ["O", "4e", 0.2151, 0.5023, 0.0485], ["O", "4e", 0.2736, 0.02, 0.7915], ["O", "4e", 0.2956, 0.673, 0.6559], ["O", "4e", 0.399, 0.09, 0.3464], ["O", "4e", 0.399, 0.7018, 0.4697]], "relaxed_in": "r²SCAN", "starting_structure": "a measured one from the Crystallography Open Database"}, "ground_state": {"method": "r²SCAN", "program": "dft", "energy_above_hull_meV_per_atom": 0, "magnetic_order": "none"}, "run_times": {"this_property": ["r²SCAN relaxation in a fixed cell for the elastic constants, 9 runs (44 atoms, 36 k-points): from 19 s (1 step) to 1.8 min (7 steps) on 16 vCPUs, summing to 11 min."]}}